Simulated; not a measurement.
{"formula": "La6PtAu2N", "space_group": "P2_1/c", "property": "orbital make-up of the electronic states", "method": {"name": "r²SCAN, with Löwdin's projections of the states", "program": "our DFT code", "known_error": "In our tests on 61 crystals, our DFT code and VASP agreed within 0.05 eV on a centre and 1 point on a share nine times in ten, but another choice of orbitals often changes a share by 10 to 60% of itself, and typically moves a centre by 0.1 eV, or by 0.3 for an early metal's d and 0.7 for a metal's p."}, "notes": ["Our DFT code projects the states on free atoms' orbitals, made orthogonal by Löwdin's method, and our own script averages over energy, so counts and shares are approximate.", "A shell's centre is the mean energy of the middle 80% of its filled states, over all its element's atoms, and its marks are the means around their 10% and 90% points. Its count includes its share of the bonds, so a formally empty shell has one too.", "What a shell has below the lowest energy that is counted, as in the 2s bands of N, O and F, is left out, so its count can be short.", "Energies are from the Fermi level, and states are counted down to −12 eV. A shell may have gaps between its marks, so its centre is a mean and needn't be a level. Weight in a distant band can pull a mark far out, and the centre too.", "Densities of states are of both spins, and are converged to about 5%, except beside narrow peaks and in dips. Those at the Fermi level are averaged over about 0.1 eV, so beside a steep edge they take in its tail.", "The rest of the states lies in shells that aren't named, such as most elements' outer s, or in no orbital, as between the atoms. Most metals' empty p shells aren't projected on, so their neighbours' counts and shares take in part of that weight.", "The d shell of La is wide enough to take in part of the neighbours' states, so its weight in the filled states and at the Fermi level can be too high.", "The f shell of La is empty in the free atom, so its count is mixed in from other states, and its weight in the filled states and at the Fermi level depends much on the projection.", "These states are calculated without spin–orbit coupling, which would split Au 5d and Pt 5d."], "caution": "The crystal's structure or ground state is in some doubt; see the notes after the results.", "values": {"filled_shells": {"La 5d": {"electrons_per_atom": 2.0, "centre_eV": -1.91, "lower_mark_eV": -4.7, "upper_mark_eV": -0.2}, "La 4f": {"electrons_per_atom": 0.2, "centre_eV": -2.12, "lower_mark_eV": -4.6, "upper_mark_eV": -0.2}, "Pt 5d": {"electrons_per_atom": 8.9, "centre_eV": -3.86, "lower_mark_eV": -4.2, "upper_mark_eV": -3.3}, "Au 5d": {"electrons_per_atom": 9.5, "centre_eV": -4.97, "lower_mark_eV": -5.1, "upper_mark_eV": -4.7}, "N 2p": {"electrons_per_atom": 3.9, "centre_eV": -3.07, "lower_mark_eV": -4.1, "upper_mark_eV": -2.3}}, "states_at_the_fermi_level_per_eV_per_atom": 0.76, "mean_states_per_eV_per_atom_in_ranges_from_the_fermi_level": {"−1.5 to 0 eV": 0.71, "−0.3 to 0 eV": 0.96, "0 to 0.3 eV": 0.75, "0 to 1.5 eV": 1.2}, "shares_at_the_fermi_level_percent": {"La 5d": 73, "La 4f": 7, "Pt 5d": 2, "Au 5d": 2, "N 2p": 1, "the rest": 16}, "states_at_the_fermi_level_per_eV_per_atom_of_its_element": {"La 5d": 0.92, "La 4f": 0.087, "Pt 5d": 0.12, "Au 5d": 0.057, "N 2p": 0.082}}, "structure": {"cell": {"a": 6.975, "b": 7.657, "c": 12.547, "beta": 121.91}, "sites": [["La", "4e", 0.1366, 0.0327, 0.2682], ["La", "4e", 0.2588, 0.6726, 0.0633], ["La", "4e", 0.3922, 0.2103, 0.0592], ["Pt", "2a", 0, 0, 0], ["Au", "4e", 0.3166, 0.0956, 0.7652], ["N", "2d", 0.5, 0, 0.5]], "relaxed_in": "r²SCAN", "starting_structure": "a calculated one from the Alexandria database"}, "ground_state": {"method": "r²SCAN", "program": "our DFT code", "energy_above_hull_meV_per_atom": 54, "magnetic_order": "ferromagnetic", "kind_of_order_is_decided_in_this_method": false}, "notes_on_the_results": {"notes": ["Within 1.5 eV of the Fermi level the density of states, per eV and atom and averaged over about 0.1 eV, is highest (1.51) at +1.15 eV. Within 1.5 eV of the Fermi level it is lowest (0.32) at the lower end of that range.", "The remaining notes are on the crystal's structure and ground state.", "The magnetic order is undecided, since a rougher run with opposed spins, which are slight within the atomic spheres, ended near or below parallel spins and wasn't followed up. DFT often gives a metal weak moments that the real one lacks, so this one's may not be real."]}, "run_times": {"this_property": ["Our DFT code, r²SCAN single point with density of states, 2 runs (20 atoms, 630-point k-mesh for the density of states, spin-polarised): 11 min (100 k-points) and 11 min (280 k-points) on 16 vCPUs (Intel Xeon)."]}}